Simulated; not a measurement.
{"formula": "Cu2ZnSiS4", "space_group": "Pc", "property": "Bader charges", "method": {"name": "r²SCAN, with Bader's analysis of the density", "program": "our DFT code", "known_error": "In our tests on over 100 crystals, our DFT code's and VASP's mean charges of an element differed by 0.01 e in the median, and by about 0.3 e at most, in perchlorates, where our DFT code's match a calculation with all the electrons."}, "notes": ["A Bader charge is not an oxidation state: in a salt it's usually smaller, and in an alloy it also counts how the atoms share the space.", "Our own script averages the atoms' charges, and gives any maximum of the density on a bond between two like atoms of a non-metal or metalloid to those atoms.", "The remaining notes are on the crystal's structure and ground state.", "r²SCAN puts Cu's and Ag's filled d levels too high, so such a compound's gap is typically 0.6 to 1.1 eV too narrow, and can close."], "structure": {"cell": {"a": 6.111, "b": 6.368, "c": 9.575, "beta": 129.64}, "sites": [["Cu", "2a", 0, 0.154, 0], ["Cu", "2a", 0.2452, 0.3287, 0.7503], ["Zn", "2a", 0.7465, 0.3254, 0.2463], ["Si", "2a", 0.5031, 0.1733, 0.4987], ["S", "2a", 0.1562, 0.1751, 0.503], ["S", "2a", 0.376, 0.3298, 0.2584], ["S", "2a", 0.6206, 0.1424, 0.9944], ["S", "2a", 0.8623, 0.3262, 0.7395]], "relaxed_in": "r²SCAN", "starting_structure": "a calculated one from the Materials Project"}, "values": {"mean_charges_e": {"Cu": 0.54, "Zn": 0.97, "Si": 2.63, "S": -1.17}, "mean_basin_volumes_Å3": {"Cu": 13.7, "Zn": 12.8, "Si": 6.1, "S": 24.3}}, "ground_state": {"method": "r²SCAN", "program": "our DFT code", "energy_above_hull_meV_per_atom": 0, "magnetic_order": "none"}, "run_times": {"this_property": ["Our DFT code, r²SCAN single point with Bader charges (16 atoms, 150 k-points): 16 s on 16 vCPUs (AMD EPYC)."]}}